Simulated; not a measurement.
{"formula": "Ba2(BO3)Br", "space_group": "P-3m1", "property": "Bader charges", "method": {"name": "r²SCAN, with Bader's analysis of the density", "program": "our DFT code", "known_error": "In our tests on over 100 crystals, our DFT code's and VASP's mean charges of an element differed by 0.01 e in the median, and by about 0.3 e at most, in perchlorates, where our DFT code's match a calculation with all the electrons."}, "notes": ["A Bader charge is not an oxidation state: in a salt it's usually smaller, and in an alloy it also counts how the atoms share the space.", "Our own script averages the atoms' charges, and gives any maximum of the density on a bond between two like atoms of a non-metal or metalloid to those atoms.", "The remaining notes are on the crystal's structure and ground state.", "The gap in r²SCAN is typically 20 to 30% too narrow, by our tests."], "structure": {"cell": {"a": 5.527, "c": 11.089}, "sites": [["Ba", "2d", "1/3", "2/3", 0.0733], ["Ba", "2d", "1/3", "2/3", 0.7019], ["B", "2c", 0, 0, 0.1322], ["O", "6i", 0.1449, 0.8551, 0.8681], ["Br", "2d", "1/3", "2/3", 0.3874]], "relaxed_in": "r²SCAN", "starting_structure": "a calculated one from the Open Quantum Materials Database"}, "values": {"mean_charges_e": {"Ba": 1.59, "B": 2.39, "O": -1.59, "Br": -0.81}, "mean_basin_volumes_Å3": {"Ba": 24.7, "B": 1.7, "O": 15.6, "Br": 41.5}}, "ground_state": {"method": "r²SCAN", "program": "our DFT code", "energy_above_hull_meV_per_atom": 0, "magnetic_order": "none"}, "notes_on_the_results": {"notes": ["The basins leave out 5% of the cell, where the density is under 0.001 electrons per bohr³."]}, "run_times": {"this_property": ["Our DFT code, r²SCAN single point with Bader charges (14 atoms, 196 k-points): 19 s on 4 vCPUs (AMD EPYC)."]}}